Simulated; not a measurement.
{"formula": "Sr4Sn4O11", "space_group": "Pm", "property": "relaxed structure and formation energy", "method": {"name": "r²SCAN", "program": "dft", "known_error": "On oxides and halides in our tests, it missed measured formation enthalpies by 0.07 eV per atom and volumes by 1% on average. Its competing phases and elements may have used any of our builds. Put on one zero, their energies agreed within 0.13 meV per atom in nine of ten, but about one magnetic run in fifty ended in another state."}, "notes": ["A learned potential took the relaxation's first steps, and DFT finished it. No distortion of lower symmetry was looked for, except any that an order of spins or orbitals brings, so the crystal may be unstable against one.", "The values with spin–orbit coupling rest on a further run, with no atom moved. All the others leave it out.", "The hull is built from a list of measured and predicted phases of these elements, in the same method. Most of those were relaxed by a learned potential and then loosely by DFT, which in a few left the potential's cell as it was.", "A label such as Sr1 counts that element's sites, in the structure's order.", "The formation energy is relative to fcc Sr (ferromagnetic in r²SCAN, unlike the real metal; the moments lower that metal by about 8 meV per Sr atom), grey Sn and O₂ molecules.", "Our list of phases has no other structure of this formula, so none was compared.", "The gap of an oxide of Zn, Cd, In or tetravalent Sn in r²SCAN is often half the real one."], "caution": "Some of these results are doubtful; see the notes after them.", "structure": {"cell": {"a": 5.796, "b": 7.876, "c": 5.824, "beta": 90.27}, "sites": [["Sr", "1a", 0, 0, 0], ["Sr", "1a", 0.4947, 0, 0.5038], ["Sr", "1b", 0.5007, 0.5, 0.5618], ["Sr", "1b", 0.9846, 0.5, 0.0569], ["Sn", "2c", 0.4938, 0.2506, 0.0311], ["Sn", "2c", 0.997, 0.26, 0.5311], ["O", "1a", 0.5684, 0, 0.0539], ["O", "1a", 0.9301, 0, 0.5417], ["O", "1b", 0.4169, 0.5, 0.0055], ["O", "2c", 0.2144, 0.2208, 0.2479], ["O", "2c", 0.2789, 0.213, 0.7504], ["O", "2c", 0.7117, 0.2925, 0.3091], ["O", "2c", 0.772, 0.2866, 0.8119]], "relaxed_in": "r²SCAN", "before_relaxation": {"source": "a calculated one from the Open Quantum Materials Database", "space_group": "Pm", "cell": {"a": 5.79, "b": 7.936, "c": 5.84, "beta": 90.13}, "sites": [["Sr", "1a", 0, 0, 0], ["Sr", "1a", 0.4911, 0, 0.5044], ["Sr", "1b", 0.4963, 0.5, 0.5738], ["Sr", "1b", 0.9804, 0.5, 0.0715], ["Sn", "2c", 0.4917, 0.2507, 0.0372], ["Sn", "2c", 0.9947, 0.26, 0.5374], ["O", "1a", 0.5715, 0, 0.0595], ["O", "1a", 0.9233, 0, 0.5548], ["O", "1b", 0.4075, 0.5, 0.0129], ["O", "2c", 0.2054, 0.2164, 0.2476], ["O", "2c", 0.2843, 0.2126, 0.7492], ["O", "2c", 0.7032, 0.2943, 0.3213], ["O", "2c", 0.7756, 0.292, 0.8233]]}}, "values": {"formation_energy_eV_per_atom": -2.362, "energy_above_hull_meV_per_atom": 84, "cohesive_energy_eV_per_atom": 5.07, "band_gap_eV": 0.3, "gap_is_direct": false, "least_direct_gap_eV": 1.0, "density_g_per_cm3": 6.25, "volume_Å3_per_atom": 13.99, "magnetic_order": "none", "formation_energy_with_spin_orbit_eV_per_atom": -2.357, "band_gap_with_spin_orbit_eV": 0.3, "least_direct_gap_with_spin_orbit_eV": 1.0, "dimensions_of_bonding": 3, "is_polar": true, "nearest_neighbours_Å": {"Sn–O": 2.02, "Sr–O": 2.52}, "neighbours": {"Sr1": "9 O (8 at 2.52 to 2.83 and 1 at 3.18 Å) [3 more O at 3.31 to 3.37 Å]", "Sr2": "12 O (8 at 2.53 to 2.86 and 4 at 3.23 to 3.30 Å) [distorted SrO₁₂ cuboctahedron]", "Sr3": "10 O (7 at 2.52 to 2.83 and 3 at 3.27 to 3.30 Å)", "Sr4": "7 O (3 at 2.52, 2 at 2.71 and 2 at 2.80 Å) [3 more O at 3.30 to 3.35 Å]", "Sn1": "6 O (2 at 2.02, 3 at 2.07 and 1 at 2.08 Å) [SnO₆ octahedron]", "Sn2": "5 O (1 at 2.09, 2 at 2.10 and 2 at 2.11 Å) [SnO₅ square pyramid]", "O1 and O3": "2 Sn at 2.02 Å (153 to 154° apart) and 4 Sr (2 at 2.52 to 2.66 and 2 at 3.23 to 3.31 Å)", "O2": "2 Sn at 2.09 Å (158° apart) and 3 Sr (1 at 2.53, 1 at 2.70 and 1 at 3.18 Å)", "O4": "2 Sn at 2.07 and 2.10 Å (159° apart) and 4 Sr (1 at 2.58, 2 at 2.80 and 1 at 3.30 Å)", "O5, O6 and O7": "2 Sn at 2.07 to 2.11 Å (156 to 161° apart) and 3 Sr at 2.52 to 2.86 Å"}, "shortest_distances_of_other_pairs_Å": {"Sr–Sn": 3.35, "Sn–Sn": 3.78, "Sr–Sr": 3.95}, "lowest_mixture_of_other_formulas": [{"formula": "SrSnO3", "space_group": "Pnma", "share_of_atoms": 0.789, "formation_energy_eV_per_atom": -2.482, "structure_is_from": "the Materials Project"}, {"formula": "Sr2SnO4", "space_group": "P4_2/ncm", "share_of_atoms": 0.184, "formation_energy_eV_per_atom": -2.642, "structure_is_from": "the Materials Project"}, {"formula": "Sn", "share_of_atoms": 0.026}], "energy_above_that_mixture_meV_per_atom": 84}, "notes_on_the_results": {"notes": ["With a gap as narrow as this crystal's, r²SCAN can put the wrong valley lowest, as it does in Ge.", "Through its 7 to 12 O, each Sr shares faces with 1 to 5 Sr and 0 to 8 Sn, edges with 1 to 4 Sr and 0 to 6 Sn, and corners with 7 to 10 Sr and 0 to 2 Sn. Through its 6 O, Sn1 shares faces with 4 Sr, edges with 4 Sr, and corners with 6 Sn (Sn–O–Sn 153 to 161°). Through its 5 O, Sn2 shares faces with 3 Sr, edges with 4 Sr, and corners with 1 Sr and 5 Sn (Sn–O–Sn 156 to 161°).", "No moments survive from a start with parallel spins.", "The band gap is indirect, from the zone-boundary point k = (0.5, 0.5, −0.5) to the zone-boundary point k = (0, 0.5, 0). The least direct gap lies at the zone-boundary point k = (0, 0.5, 0). Here k is in the reciprocal axes of the conventional cell."]}, "run_times": {"relaxation_and_ground_state": ["The learned potential PET-MAD, first guess at the structure, which DFT may not use (19 atoms): 22 s on 4 vCPUs (AMD EPYC).", "r²SCAN single point, 2 runs (19 atoms): 19 s (54 k-points) and 32 s (36 k-points, spin-polarised) on 4 vCPUs (AMD EPYC).", "r²SCAN single point (19 atoms, 150 k-points): 24 s on 16 vCPUs (AMD EPYC).", "r²SCAN relaxation (19 atoms, 72 k-points, 6 steps): 19 s on 16 vCPUs (AMD EPYC).", "r²SCAN single point with band energies, 3 runs (19 atoms, 96 k-points): from 18 s (bands at 15 k-points) to 35 s (bands at 166 k-points) on 16 vCPUs (AMD EPYC), summing to 81 s.", "r²SCAN+SOC single point with band energies (19 atoms, 54 k-points, bands at 14 k-points): 38 s on 16 vCPUs (AMD EPYC).", "Together these used 48 vCPU-minutes."]}}